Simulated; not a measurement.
{"formula": "Mn3Ga2Cl8", "space_group": "C2/m", "property": "magnetic ground state among collinear orders", "method": {"name": "r²SCAN+U+rVV10 (U = 1.7 eV on Mn)", "program": "dft", "known_error": "On oxides and halides with a U in our tests, it told rightly whether a magnet has a net moment or is an antiferromagnet in 158 of 184, missed measured ordered moments by 0.3 μB on average, and gave an order to 10 of 11 that really have none. Its competing phases and elements may have used any of our builds. Put on one zero, their energies agreed within 0.13 meV per atom in nine of ten, but about one magnetic run in fifty ended in another state."}, "notes": ["The moments are spins alone, and a site's is that within a sphere whose radius is about 0.4 of its atom's shortest bond.", "A label such as Mn1 counts that element's sites, in the structure's order.", "In our tests on five chlorides and bromides, the gap in r²SCAN with a U was up to 1.5 eV too narrow."], "caution": "Some of these results are doubtful; see the notes after them.", "values": {"magnetic_order": "antiferromagnetic", "kind_of_order_is_decided_in_this_method": true, "net_moment_μB_per_formula_unit": 0.0, "site_moments_μB": {"Mn1": [4.48, -4.48], "Mn2": [4.48, -4.48], "Cl1": [0.07, -0.07], "Cl3": [0.05, -0.05]}, "list_of_orders": [{"order": "the ground state's order (spins opposed in all of the Mn2–Mn2 pairs at 3.61 Å, none of the Mn1–Mn2 pairs at 3.75 Å, half at 7.29 Å and half of the Mn2–Mn2 pairs at 7.34 Å)", "energy_meV_per_magnetic_atom": -1.0}, {"order": "spins opposed in none of the Mn2–Mn2 pairs at 3.61 Å, none of the Mn1–Mn2 pairs at 3.75 Å, all at 7.29 Å and all of the Mn2–Mn2 pairs at 7.34 Å", "energy_meV_per_magnetic_atom": -0.6}, {"order": "parallel spins", "energy_meV_per_magnetic_atom": 0}]}, "structure": {"cell": {"a": 14.701, "b": 7.418, "c": 6.454, "beta": 107.88}, "sites": [["Mn", "2a", 0, 0, 0], ["Mn", "4h", 0, 0.2584, 0.5], ["Ga", "4i", 0.2812, 0, 0.8452], ["Cl", "4i", 0.0995, 0, 0.401], ["Cl", "4i", 0.3914, 0, 0.5591], ["Cl", "8j", 0.0998, 0.2392, 0.8963]], "relaxed_in": "r²SCAN+U+rVV10 (U = 1.7 eV on Mn)", "starting_structure": "a calculated one from the Alexandria database"}, "ground_state": {"method": "r²SCAN+U+rVV10", "program": "dft", "energy_above_hull_meV_per_atom": 78}, "notes_on_the_results": {"notes": ["By their coarse meshes of k-points, the list's energies can be several meV off.", "Spins are opposed in all of the Mn2–Mn2 pairs at 3.58 Å and in none of the Mn1–Mn2 pairs at 3.75 Å. The spins form (110) layers 1.7 to 3.2 Å apart, three up and three down.", "This is the lowest state found from 13 collinear starts. The list's distances and energies, per Mn, are from rougher runs with fewer k-points, on the structure relaxed from parallel spins. With the two compared states relaxed and with the full k-points, this state lies 1.1 meV per Mn below parallel spins. The list leaves out further states, from +0.8 up."]}}